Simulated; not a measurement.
{"formula": "Sc9Al3O2", "space_group": "P-3m1", "property": "plasma frequency and Fermi velocity", "method": {"name": "r²SCAN", "program": "The DFT code and BoltzTraP2 26.3.1", "known_error": "In our tests on 28 metals, its plasma frequencies missed the measured ones by 13% in the median and were mostly too high, most of all in the magnets Fe and FeSn, at 1.7 and 2.6 times the measured."}, "notes": ["BoltzTraP2 interpolated the bands from 101 irreducible k-points. The sums over the Fermi surface are at 300 K, without spin–orbit coupling. The plasma frequency is Drude's, unscreened. All electrons are taken to have one mean free path λ, which isn't calculated. Correlations that make electrons heavier are left out.", "These are the figures of the magnetic order that is given, and can change much with that order."], "caution": "The crystal's structure or ground state is in some doubt; see the notes after the results.", "structure": {"cell": {"a": 6.226, "c": 7.624}, "sites": [["Sc", "3e", 0.5, 0, 0], ["Sc", "6i", 0.1663, 0.8337, 0.333], ["Al", "1a", 0, 0, 0], ["Al", "2d", "1/3", "2/3", 0.6658], ["O", "2d", "1/3", "2/3", 0.1614]], "relaxed_in": "r²SCAN", "starting_structure": "a calculated one from the Alexandria database"}, "values": {"plasma_frequency_eV": 2.33, "rms_fermi_velocity_1e5_m_per_s": 2.5, "resistivity_times_mean_free_path_1e-16_ohm_m2": 24.2, "lowest_plasma_frequency_eV": 2.08, "highest_plasma_frequency_eV": 2.45, "resistivity_times_mean_free_path_along_best_axis_1e-16_ohm_m2": 21.5, "resistivity_times_mean_free_path_along_worst_axis_1e-16_ohm_m2": 32.3, "spin_polarisation_of_current_percent": 8}, "ground_state": {"method": "r²SCAN", "program": "dft", "energy_above_hull_meV_per_atom": 18, "magnetic_order": "ferromagnetic"}, "notes_on_the_results": {"notes": ["The plasma frequency is 2.45 eV in the ab plane and 2.08 along c, with a root mean square of 2.33.", "The resistivity times λ is 21.5 × 10⁻¹⁶ Ω m² in the ab plane and 32.3 along c, with a harmonic mean of 24.2.", "The mean plasma frequency is 1.71 eV for the majority spin and 1.58 eV for the minority spin, which add in squares. In these sums the two spins have 0.34 and 0.27 states per eV and atom, with root-mean-square velocities of 2.47 and 2.54 × 10⁵ m/s. With one relaxation time, the current's spin polarisation is 8%, in favour of the majority spin.", "The remaining notes are on the crystal's structure and ground state.", "DFT often gives a metal weak moments that the real one lacks, so this one's may not be real."]}, "run_times": {"this_property": ["r²SCAN single point with band energies, 3 runs (14 atoms, 486 k-points, spin-polarised): from 17 s (bands at 38 k-points) to 45 s (bands at 320 k-points) on 16 vCPUs (AMD EPYC), summing to 82 s.", "BoltzTraP2, band interpolation and Boltzmann transport, 2 runs (14 atoms, 17 bands): 3 s (38 irreducible k-points) and 3 s (101 irreducible k-points) on 4 vCPUs (AMD EPYC).", "Together these used 22 vCPU-minutes."]}}